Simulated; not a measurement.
{"property": "capture of carriers at a defect's level", "host": "wurtzite AlN", "formula": "AlN", "space_group": "P6_3mc", "defect": "C on a site of N next to C on a site of N", "symbol": "C_N–C_N", "level": "(+2/+1)", "method": "Every value is calculated by DFT, and not measured, in our plane-wave PAW DFT code. Each is under its method's name: the screened hybrid HSE06; DD-r²SCAN, which is r²SCAN with a share of 1/ε∞ = 0.236 of unscreened exact exchange; the middle-range hybrid HISS; or plain r²SCAN, whose gap is too narrow. The cell has 160 sites, on r²SCAN's lattice, with one mean-value k-point and smooth cutoffs centred on 480 eV (HSE06 and HISS) and 510 eV (DD-r²SCAN and r²SCAN). Each charge's start came from a search of many sites, shapes and spins in r²SCAN and HSE06, on an earlier build. HSE06 relaxed those starts. To find two states that a downhill path joins, one charge's structure is then given the other charge and relaxed. Each method relaxed both states at those spins, and followed each along the line through the minima, with closed shells kept unpolarised. Lower electronic states were searched for at both minima's structures, and not at the other points. The points take a looser SCF tolerance than the default, which moved a test's energy by under 0.2 meV. Where the carrier leaves its orbital on the defect, the difference of the two curves is extended as a straight line. Levels have Kumagai and Oba's correction (Phys. Rev. B 89, 195205), and count from that method's own band edges. The ions beyond the cell are added, as a second vibration that a point charge displaces, to the relaxation energies, Huang–Rhys factors, light, barriers and cross-sections. Cross-sections follow Alkauskas, Yan and Van de Walle (Phys. Rev. B 90, 075202), on each method's anharmonic curves. All take HSE06's electron–phonon coupling with the bands within 26 meV of the edge, uncorrected for the cell's charge, and a point charge's Sommerfeld factor at HSE06's harmonic mean mass. That analysis is by our own code. There is no spin–orbit coupling, dispersion term, vibrational entropy or narrowing of the gap by vibrations.", "lab_check": {"result": "This kind missed most of the marks that were set before it was compared with measurements. Only its levels passed. The figures are HSE06's, mostly for Si, Ge and GaN, and no gate oxide or silicon nitride was checked.", "levels": "Passed in HSE06 and DD-r²SCAN, and missed in the other two. 55 of 57 were found, and missed by 0.13 eV on average (10% of the gap), and by up to 0.67. DD-r²SCAN's missed by 0.13, HISS's by 0.18 and r²SCAN's by 0.28. Differences within a host missed by 0.14 eV, which is 90% of their mean size, though those over 0.2 eV had the right sign in 93% of pairs. The only three in oxides (Ga₂O₃ and ZnO) were all about 0.4 eV too shallow (34 to 71% of their depth). HSE06's gaps of GaN and AlN are 8% too narrow, and the other hybrids' 5 to 16% too wide. Oxides' gaps may be further off.", "relaxation_energies": "Missed. 20 were too large by 0.17 eV on average (53% of the measured mean), as an offset and not a factor, and the other hybrids' were larger still. In GaN about 0.07 eV of that comes from how the measured ones are defined. Changes within a host were good to 28%, and those over 0.1 eV had the right sign in 96% of pairs. Ten phonon energies were 37% too low, largely as they leave out the ions beyond the cell.", "light": "Missed. All 16 energies were too low, by 0.45 eV on average (17%; DD-r²SCAN's missed by 12% and HISS's by 11%) and by up to 1.3 in ZnO, though changes over 0.2 eV within a host all had the right sign. Ten widths in GaN were within 11% on average, but their order was unreliable.", "cross_sections": "Missed badly. 30 of 44 got a value. The 16 that release under three times their relaxation energy were off by a median factor of 10, and by up to 10⁵. The other 14 were off by a median factor of about 6,000, and by up to 10¹⁰ or more, nearly all too low, as were all 7 at attractive centres.", "barriers": "Missed. The cross-sections' own had a value for only 11, which missed by 0.02 eV on average, or as much as their size. Of the 16 classical barriers on the curves, 8 were under 0.1 eV, and the rest were 0.12 to 2.3 eV. So a high barrier or a small cross-section here doesn't show that the real capture is slow."}, "known_error": "A random sample, of 69 levels of 25 defects, was repeated in HSE06 in a cell about twice as large, at one k-point. In gaps over 2 eV the levels moved by 0.3% of the gap on average, the relaxation energies by 1.5% of their mean and the barriers by 5% of theirs. In narrower gaps those were 1.3%, 7% and 27%, the last mostly in a few cases. Cross-sections typically moved under twofold, but at worst by over 10⁵ (in Ge). By the later, fuller set of those repeats, about one in nine distances between the minima, and one in seven Huang–Rhys factors, moved by 10% or more. Searching 26 crossings in all coordinates changed their barriers by about 20% of their mean, and lowered 5 by over 0.1 eV. In a small cell, VASP's HSE06 repeated 172 sums of the two relaxation energies to 0.3% of their mean in the wider gaps, and to 0.5% in the narrower. In one more it ended in another electronic state, and was 55% higher. A barrier that rests on an extended curve is rough. Searching 61 defects again, with three times the random moves, found a lower state at 7 of their 183 stable charges (4%).", "definitions": "Q is the mass-weighted distance along the straight line from the higher charge's minimum (x = 0) to the lower's (x = 1). A charge's relaxation energy is its energy at the other's structure above its own minimum. Its phonon energy is from the cell's curvature along Q about that minimum, and its Huang–Rhys factor counts the phonons in its relaxation. A barrier on the curves is the least classical energy at which the two states meet, with the carrier at its band's edge. Tunnelling or a crossing off the line can make a real activation energy far lower, and a repulsive centre's field adds to it. Marcus's is (released − λ)²/4λ, for the mean relaxation energy λ, where the two are within twofold. A capture is inverted if it releases more than the final charge's relaxation energy. Light's energies are vertical ones, between the level and that band's edge. They're given where they lie in the gap and both charges keep the carrier on the defect, and don't show that it glows. A width is at half height, for a Gaussian. It takes one vibration along the line for all those in the cell, and so is narrower than they would give wherever soft and stiff ones both take part. A cross-section is for direct capture by many phonons alone, into one final structure, and is the coefficient over √(3kT/m), with the density-of-states mass. It leaves out capture through excited or hydrogen-like states, other vibrations, Auger capture and light, so a real one can be far larger. The carrier is taken to be in its band, though many oxides trap holes by themselves. A host's atom between the sites, with an empty site beside it, has sometimes just swung aside by about 1 Å, with its bonds whole. A small v is a vacancy.", "notes_with_values_in_HSE06_unless_they_name_another_method": ["Some of these results are doubtful; see the notes after them."], "band_gap_eV": {"HSE06": 5.59, "DD-r²SCAN": 6.65, "HISS": 6.62, "r²SCAN": 4.91}, "level_above_valence_band_eV": {"HSE06": 1.31, "DD-r²SCAN": 1.74, "HISS": 1.81, "r²SCAN": 0.72}, "distance_between_the_minima_u½Å": {"HSE06": 1.53, "DD-r²SCAN": 1.53, "HISS": 4.87, "r²SCAN": 1.66}, "longest_move_of_an_atom_Å": {"HSE06": 0.17, "DD-r²SCAN": 0.18, "HISS": 0.67, "r²SCAN": 0.2}, "part_of_each_relaxation_energy_from_ions_beyond_the_cell_eV": 0.2, "states": [{"charge": 2, "net_spin_μB": 0, "structure_in_HSE06": "One C lies 0.96 Å from a 4-fold site of N, with 1 C at 1.43 Å and 4 Al at 1.86 to 2.39 Å. One C lies 0.70 Å from a 4-fold site of N, with 1 C at 1.43 Å and 4 Al at 1.96 to 2.39 Å. Those two atoms are 1.43 Å apart.", "relaxation_energy_eV": {"HSE06": 0.98, "DD-r²SCAN": 1.04, "HISS": 1.2, "r²SCAN": 0.88}, "phonon_energy_meV": {"HSE06": 55, "DD-r²SCAN": 58, "HISS": 26, "r²SCAN": 50}, "Huang_Rhys_factor": {"HSE06": 16.0, "DD-r²SCAN": 16.0, "HISS": 39.0, "r²SCAN": 15.0}}, {"charge": 1, "net_spin_μB": 1, "structure_in_HSE06": "One C lies 0.96 Å from a 4-fold site of N, with 1 C at 1.61 Å and 4 Al at 1.87 to 2.30 Å. One C lies 0.53 Å from a 4-fold site of N, with 1 C at 1.61 Å and 4 Al at 1.94 to 2.16 Å. Those two atoms are 1.61 Å apart.", "relaxation_energy_eV": {"HSE06": 1.04, "DD-r²SCAN": 1.1, "HISS": 1.56, "r²SCAN": 0.95}, "phonon_energy_meV": {"HSE06": 55, "DD-r²SCAN": 57, "HISS": 35, "r²SCAN": 47}, "Huang_Rhys_factor": {"HSE06": 17.0, "DD-r²SCAN": 18.0, "HISS": 41.0, "r²SCAN": 18.0}}], "electron_capture": {"reaction": "C_N–C_N(+2) + e⁻ → C_N–C_N(+1)", "centre": "attractive", "energy_released_eV": {"HSE06": 4.29, "DD-r²SCAN": 4.91, "HISS": 4.81, "r²SCAN": 4.19}, "barrier_on_the_curves_eV": {"HSE06": "over 2.5", "DD-r²SCAN": "over 2.5", "HISS": "over 2.5", "r²SCAN": "over 2.5"}, "Marcus's_barrier_eV": {"HSE06": "over 2.5", "DD-r²SCAN": "over 2.5", "HISS": 2.13, "r²SCAN": "over 2.5"}, "emitted_light_eV": {"HSE06": 3.24, "DD-r²SCAN": 3.81, "HISS": 3.25, "r²SCAN": 3.23}, "its_width_at_0_K_eV": {"HSE06": 0.62, "DD-r²SCAN": 0.64, "HISS": 0.44, "r²SCAN": 0.57}, "absorbed_light_that_frees_the_carrier_eV": {"HSE06": 5.27, "DD-r²SCAN": 5.95, "HISS": 6.01}, "doubts_on_the_cross_section": "In HSE06 the capture releases over three times its relaxation energy, where one vibration gives far too little, and other routes usually take over. An attractive centre often captures much faster through its hydrogen-like states.", "direct_multiphonon_cross_section_at_300_K_cm²": {"HSE06": "under 1e-24", "DD-r²SCAN": "under 1e-24", "r²SCAN": "under 1e-24"}, "in_HSE06": {"coupling_eV_per_u½Å": 0.0042, "coupling_taken_at": "C_N–C_N(+1)", "Sommerfeld_factor_at_300_K": 22.0}}, "hole_capture": {"reaction": "C_N–C_N(+1) + h⁺ → C_N–C_N(+2)", "centre": "repulsive", "energy_released_eV": {"HSE06": 1.31, "DD-r²SCAN": 1.74, "HISS": 1.81, "r²SCAN": 0.72}, "barrier_on_the_curves_eV": {"HSE06": 0.03, "r²SCAN": 0.01}, "Marcus's_barrier_eV": {"HSE06": 0.02, "DD-r²SCAN": 0.1, "HISS": 0.03, "r²SCAN": 0.01}, "emitted_light_eV": {"HSE06": 0.32, "DD-r²SCAN": 0.7, "HISS": 0.61}, "its_width_at_0_K_eV": {"HISS": 0.45}, "absorbed_light_that_frees_the_carrier_eV": {"HSE06": 2.35, "DD-r²SCAN": 2.84, "HISS": 3.37, "r²SCAN": 1.67}, "direct_multiphonon_cross_section_at_300_K_cm²": {"HSE06": 6.1e-21, "DD-r²SCAN": 7.5e-22, "r²SCAN": 1e-20}, "its_range_among_the_hybrids_in_decades": 0.9, "in_HSE06": {"coupling_eV_per_u½Å": 0.0013, "coupling_taken_at": "C_N–C_N(+2)", "Sommerfeld_factor_at_300_K": 0.0011, "coefficient_at_300_K_cm³_per_s": 5.6e-14, "cross_section_cm²": {"150 K": 7.2e-22, "450 K": 1.6e-20}, "its_activation_energy_near_300_K_eV": 0.07}}, "agreement_between_methods": {"the_level_lies": {"in the gap's lower half": "HSE06, DD-r²SCAN, HISS and r²SCAN"}, "the_lower_barrier_on_the_curves_is": {"the hole's": "HSE06, DD-r²SCAN, HISS and r²SCAN"}, "the_electron's_capture_is": {"inverted": "HSE06, DD-r²SCAN, HISS and r²SCAN"}, "the_hole's_capture_is": {"inverted": "HSE06, DD-r²SCAN and HISS", "not inverted": "r²SCAN"}, "range_of_λ_among_the_hybrids_as_percent_of_its_mean": 32}, "atoms_in_HSE06": {"orbital_that_takes_the_carrier": "By Löwdin's projections at x = 0.5 and one k-point, which can make like atoms differ, it has 31% on C2 (mostly p), 27% on C1 (mostly p), 6% on Al6 (mostly p) and 5% on Al5 (mostly p), and 2% on the half of the atoms that is furthest from the defect.", "bonds_and_near_distances_that_change_most_Å_from_+2_to_+1": ["Al6–C2 2.395 → 2.161", "Al5–C2 2.366 → 2.156", "C1–C2 1.434 → 1.608", "Al2–C1 2.387 → 2.301", "Al4–C1 2.111 → 2.040", "Al3–C1 2.104 → 2.034"], "columns": "atom | place at x = 0, in Å from the defect's middle | move to x = 1, in Å | moments at x = 0 and 1, in μB | Bader charges likewise", "nearest_atoms": ["C1 | 0.39 0.22 -0.56 | 0.04 0.02 0.02 | 0.00 0.27 | -1.66 -1.95", "C2 | -0.39 -0.22 0.56 | -0.10 -0.07 0.11 | 0.00 0.28 | -1.60 -2.02", "Al1 | -1.10 -0.64 -1.27 | 0.01 0.01 0.09 | 0.00 0.03 | 2.43 2.43", "Al2 | 0.98 0.56 1.73 | -0.04 -0.03 -0.04 | 0.00 0.03 | 2.46 2.47", "Al3 | 2.37 -0.49 -0.67 | -0.05 -0.02 0.01 | 0.00 0.06 | 2.46 2.45", "Al4 | 0.77 2.29 -0.66 | -0.05 -0.04 0.01 | 0.00 0.06 | 2.46 2.45", "Al5 | -2.38 0.48 1.62 | 0.09 0.00 -0.05 | 0.00 0.06 | 2.45 2.45", "Al6 | -0.79 -2.33 1.62 | 0.05 0.09 -0.05 | 0.00 0.06 | 2.44 2.45", "Al7 | 0.72 0.41 -3.77 | -0.01 0.00 0.11 | 0.00 0.00 | 2.44 2.43"]}, "curves_in_HSE06": {"columns": "x | Q in u½Å | the cell's energy in eV above its own minimum, of C_N–C_N(+2) | of C_N–C_N(+1). Brackets mark a point that the curve leaves out, as one charge's electrons are changing their state there or before it, and a dash one that wasn't obtained.", "points": ["-1.56 | -2.39 | 2.633 | 5.991", "-1.18 | -1.82 | 1.426 | 4.230", "-0.80 | -1.23 | 0.621 | 2.820", "-0.41 | -0.63 | 0.153 | 1.695", "0.00 | 0.00 | 0.000 | 0.844", "0.25 | 0.38 | 0.053 | 0.474", "0.50 | 0.77 | 0.205 | 0.211", "0.75 | 1.15 | 0.451 | 0.053", "1.00 | 1.53 | 0.784 | 0.000", "1.41 | 2.16 | 1.489 | 0.143", "1.83 | 2.81 | 2.395 | 0.607", "2.25 | 3.46 | (3.460) | 1.411", "2.69 | 4.12 | – | 2.583"]}, "host_crystal": {"primitive_cell_Å": ["3.1071 0.0000 0.0000", "-1.5536 2.6908 0.0000", "0.0000 0.0000 4.9789"], "supercell_matrix": [[-4, 0, 0], [1, -2, 2], [2, 5, 0]], "nearest_image_Å": 12.4, "means_over_directions_in_r²SCAN": {"optical_permittivity": 4.24, "static_permittivity": 8.23, "mean_longitudinal_optical_phonon_meV": 113}, "masses_of_one_band_and_valley_in_HSE06": {"electron": {"density_of_states": 0.3, "harmonic_mean": 0.3}, "hole": {"density_of_states": 1.6, "harmonic_mean": 0.64}}}, "notes_on_the_results": {"notes_with_values_in_HSE06_unless_they_name_another_method": ["This C_N–C_N(+2) lies 0.22 eV above the lowest that was found at that charge, and so is metastable. The level between the two charges' lowest states is at 1.52 eV from the valence band's edge.", "At its own structure C_N–C_N(+2) has a lower electronic state than the one whose values are given: by 0.05 eV in DD-r²SCAN (net spin 0 μB) and 0.05 eV in r²SCAN (net spin 0 μB).", "At the other charge's structure C_N–C_N(+2) has a lower electronic state than the one whose values are given: by 0.17 eV in HSE06 (net spin 2 μB), 0.33 eV in DD-r²SCAN (net spin 2 μB), 0.33 eV in HISS (net spin 2 μB) and 0.13 eV in r²SCAN (net spin 2 μB).", "C_N–C_N(+1) is never the lowest charge (a negative U), by at least 0.07 eV: +2 and 0 are equal at 1.45 eV from the valence band's edge.", "In HISS an atom ended over 0.25 Å from its start, so the values are for another structure than HSE06's.", "In HISS an atom moves by over 0.6 Å, so one straight vibration describes the change only roughly."]}, "run_times": ["HSE06 relaxation and search for lower electronic states in our DFT code, 4 runs (160 atoms): 17 to 49 s each on one H100.", "HSE06 in our DFT code: both charges' relaxations, the points of both curves, and the searches for lower electronic states (160 atoms): 202 s on one H100.", "HSE06 relaxation of the perfect supercell, and band edges in the primitive cell, in our DFT code (160 atoms): 16 s on one H200.", "HSE06 electron–phonon couplings with the band edges in our DFT code (160 atoms): 76 s on one H100.", "DD-r²SCAN in our DFT code: both charges' relaxations, the points of both curves, and the searches for lower electronic states (160 atoms): 373 s on one H100.", "DD-r²SCAN relaxation of the perfect supercell, and band edges in the primitive cell, in our DFT code (160 atoms): 17 s on one H200.", "HISS in our DFT code: both charges' relaxations, the points of both curves, and the searches for lower electronic states (160 atoms): 276 s on one H100.", "HISS relaxation of the perfect supercell, and band edges in the primitive cell, in our DFT code (160 atoms): 34 s on one H200.", "r²SCAN in our DFT code: both charges' relaxations, the points of both curves, and the searches for lower electronic states (160 atoms): 976 s on 32 vCPUs (AMD EPYC 9755).", "r²SCAN relaxation of the perfect supercell, and band edges in the primitive cell, in our DFT code (160 atoms): 12 s on one H200."]}